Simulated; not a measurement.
{"formula": "Hg2GeSiAs4", "space_group": "I-4", "property": "point defect", "of": {"defect": "As vacancy"}, "method": {"name": "HSE06 supercell at one k-point, with the atoms held where r²SCAN+rVV10 left them after a search in PBEsol, and corrected for its size", "program": "VASP 6.6.1, with our DFT code for the band gap and the permittivities, and pydefect 0.10.1 for the correction", "known_error": "Seven anion vacancies' levels were 0.5 eV from measured ones on average; those tests had no host whose gap r²SCAN closes."}, "notes": ["Only the nearest neighbours are listed, so longer bonds may be left out."], "caution": "Some of these results are doubtful; see the notes after them.", "values": {"host_band_gap_eV": 0.09}, "structure": {"cell": {"a": 5.916, "c": 11.156}, "sites": [["Hg", "2a", 0, 0, 0], ["Hg", "2c", 0, 0.5, 0.25], ["Ge", "2b", 0, 0, 0.5], ["Si", "2d", 0, 0.5, 0.75], ["As", "8g", 0.2171, 0.2558, 0.6277]], "relaxed_in": "r²SCAN+rVV10", "starting_structure": "a calculated one from the Open Quantum Materials Database"}, "ground_state": {"method": "r²SCAN+rVV10", "program": "our DFT code", "energy_above_hull_meV_per_atom": 47, "magnetic_order": "none"}, "notes_on_the_results": {"notes": ["Charges from +3 to −3 were calculated, in a supercell of 48 atoms whose images lie 10.9 Å apart. There, at one mean-value k-point, away from Γ, VASP relaxed 23 defect structures with PBEsol, and then, with r²SCAN+rVV10, the best at each charge that the defect held. A relaxation stops, often at its first step in the second functional, once it is predicted to gain under 4 meV more in the first or 8 meV in the second, and that gain is counted. One that runs out of steps may have up to 50 meV left. The size correction (after Kumagai and Oba) uses a static permittivity of 24, from our DFT code's perturbation theory with r²SCAN. That functional gives this crystal next to no gap, so the permittivity is a rough one, from a coarse k-mesh that avoids the points of high symmetry.", "VASP then ran HSE06 on three of the defect's structures and on the perfect cell, with the atoms held. Those are the states that were stable in r²SCAN or might become so, and the hybrid hasn't tested any other charge. The valence-band top is the perfect cell's highest level, moved by r²SCAN's step from its k-point to the true top, and the gap of 0.1 eV is HSE06's by our DFT code. Spin–orbit coupling is left out, and may narrow that gap by up to a few tenths of an eV.", "A carrier is widely spread in the hybrid. In so small a cell its exchange with itself and the size correction then make its level too deep, so that isn't settled.", "As the Fermi level rises through the gap, the defect's charge goes from +1 to 0. (+1/0) isn't settled, and came out 0.00 eV above the valence-band top and 0.09 eV below the conduction-band bottom. No negative state was found to be stable in the gap (though the crossing (0/−1) lies only 0.19 eV inside the conduction band).", "Counting from the valence-band top, the study from r²SCAN+rVV10's energies, in the same gap, has (0/−1) at 0.07 eV.", "At a charge of +1, one Hg atom nearby moves 1.9 Å towards the site, and then has 1 Si at 2.74 Å, 1 Ge at 2.81 Å, 1 As at 3.03 Å and 1 Hg at 3.20 Å. At a charge of 0, with one unpaired electron and 45% of the atoms' spin on one Ge, three As and one Hg, one Hg atom nearby moves 2.0 Å towards the site, and then has 1 Si at 2.63 Å, 1 Ge at 2.79 Å, 1 As at 3.07 Å and 1 Hg at 3.21 Å.", "At a charge of +1 and 0 a carrier has a wide orbital, which in so small a cell gains up to 0.11 eV too much by exchange with itself, so it may be bound that much less.", "In r²SCAN+rVV10 the crystal's bands meet or nearly do, so its step to the valence-band top is rough.", "The remaining notes are on the crystal's structure and ground state.", "The ground state's bands, in r²SCAN+rVV10, touch or overlap only slightly, and that functional can close a real gap."]}, "run_times": {"this_property": ["Our DFT code, r²SCAN single point, 2 runs (8 atoms): 8 s (4×4×4 k-mesh) and 14 s (200 k-points) on 4 vCPUs (AMD EPYC).", "Our DFT code, r²SCAN single point with band energies, 5 runs (8 atoms): from 7 s (5×5×5 k-mesh, bands at 4 k-points) to 30 s (128 k-points, bands at 98 k-points) on 4 vCPUs (AMD EPYC), summing to 80 s.", "Our DFT code, r²SCAN single point with band energies (8 atoms, 128 k-points, bands at 545 k-points): 30 s on 16 vCPUs (AMD EPYC).", "Our DFT code, HSE06 single point with band energies, 4 runs (8 atoms, 75 k-points, bands at 3 k-points): 66 s to 1.8 min each on 16 vCPUs (AMD EPYC), summing to 5.3 min.", "Our DFT code, r²SCAN DFPT permittivity and Born charges with their ground state (8 atoms, 4×4×4 k-mesh): 3.0 min on 16 vCPUs (AMD EPYC).", "Our DFT code, r²SCAN DFPT Γ-point phonons with their ground state (8 atoms, 4×4×4 k-mesh): 11 min on 16 vCPUs (AMD EPYC).", "pydefect, finite-size charge corrections, 28 runs: 2 to 3 s each on 4 vCPUs (AMD EPYC), summing to 62 s.", "Its runs, timed or not, include those on the perfect crystal, and the semilocal search for the defect's structures."]}}